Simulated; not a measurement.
{"material": "amorphous Hf₅₅Al₃₇Ti₈ oxide", "family": "amorphous high-κ oxides", "design": {"base": "Hf", "second": "Al", "second_percent": 37, "third": "Ti", "third_percent": 8, "fourth": null, "fourth_percent": 0, "nitrogen": 0}, "nominal_atomic_percent": {"Al": 13.14, "Hf": 19.54, "O": 64.48, "Ti": 2.84}, "method": "The learned potential PET-MAD-S 1.6 cooled 6 melts of about 101 atoms (starting temperature 3900 to 4500 K) at 85 to 98 K/ps, with its pressure corrected to DFT's, to 45% of their starting temperature, and then to 300 K in a few ps. r²SCAN+rVV10 then relaxed each glass's atoms and volume at 0 K. Springs kept the hot anions from pairing. So fast a quench leaves more disorder than a real glass has, and the composition may really crystallise or unmix. VASP then calculated the cells in r²SCAN+rVV10 at one k-point, without spin. A cell counts as relaxed if no force is over 0.15 eV/Å. A learned potential proposes how the ions follow a strain or a field, and directions in which it slides are pinned. That can leave one cell's modulus a fifth too high. The moduli are Voigt's averages, an upper bound. Neighbours are counted within 1.32 times the cation's usual distance to its three nearest anions, and their means are over the cations. The mean bond length averages each kind of bond's median. The formation energy is from the elements' crystals and molecules, whose runs had their own cutoff and k-meshes, with no correction. The electrons' responses are plain r²SCAN's. The spectrum is of independent electrons on a finer mesh, with the empty bands raised by HSE06's shift. Tauc's line is fitted where α is 30,000 to 200,000 per cm, and no gap is given where it ends well below the cells' lowest transitions. The index is at 633 nm, from ε∞ in a finite field, with that spectrum's dispersion.", "check_against_measurements": {"summary": "Against measurements on dense films and bulk glasses of oxides and oxynitrides, this method's mean error, and its root-mean-square error in a change, were: density 1% low and 5% (45 cases); Young's modulus 18% low and 21% (29 cases); index 1% high and 3% (34 cases); dielectric constant κ 3% low and 37% (76 cases); Tauc gap 13% low and 23% (31 cases, and 1 with no value). Over amorphous materials of all sorts, they were 1% high and 2% for 50 bond lengths, and 1% high and 13% for 53 coordination numbers. No formation energy or thermal conductivity was compared.", "properties": {"density": {"bar": "met", "least_change_taken_as_resolved": "12%"}, "Young's modulus": {"bar": "missed, with an error in a change of 21% (23% among films), against a bar of 11% and 64% for predicting no change", "least_change_taken_as_resolved": "26%"}, "refractive index": {"bar": "missed, with an error in a change of 4.1% among films, against a bar of 3.5% and 19% for predicting no change", "least_change_taken_as_resolved": "7%"}, "dielectric constant κ": {"bar": "missed, with an error in a change of 37% (45% among films), against a bar of 15% and 90% for predicting no change", "least_change_taken_as_resolved": "57%"}, "Tauc gap": {"bar": "missed, with an error in a change of 23%, against a bar of 9% and 39% for predicting no change", "least_change_taken_as_resolved": "26%"}, "mean bond length": {"bar": "missed, with an error in a change of 2.7% among films, against a bar of 2% and 22% for predicting no change", "least_change_taken_as_resolved": "4%"}, "mean coordination number": {"bar": "missed, with an error in a change of 13% (15% among films), against a bar of 10% and 69% for predicting no change", "least_change_taken_as_resolved": "17%"}}}, "density_g_per_cm3": {"mean": 7.194, "standard_error": 0.059, "cells": 6}, "youngs_modulus_gpa": {"mean": 163.467, "standard_error": 8.217, "cells": 6}, "refractive_index": {"mean": 1.99, "standard_error": 0.01, "cells": 4}, "static_dielectric_constant": {"mean": 16.061, "standard_error": 0.345, "cells": 4}, "tauc_gap_ev": {"mean": 4.287, "standard_error": 0.201, "cells": 4}, "mean_coordination": {"mean": 5.744, "standard_error": 0.038, "cells": 6}, "mean_bond_length_angstrom": {"mean": 2.006, "standard_error": 0.003, "cells": 6}, "formation_energy_ev_per_atom": {"mean": -3.524, "standard_error": 0.005, "cells": 6}, "reuss_lower_bound_on_youngs_modulus_gpa": 149.884, "neighbours": {"Al": {"O": {"number": 4.775, "median_distance_angstrom": 1.823}}, "Hf": {"O": {"number": 6.432, "median_distance_angstrom": 2.105}}, "O": {"Al": {"number": 0.979, "median_distance_angstrom": 1.823}, "Hf": {"number": 1.946, "median_distance_angstrom": 2.105}, "Ti": {"number": 0.241, "median_distance_angstrom": 1.947}}, "Ti": {"O": {"number": 5.529, "median_distance_angstrom": 1.947}}}, "spectrum": {"note": "Near and below the gap it includes the defect states that so fast a quench leaves.", "photon_energy_ev": [3.3, 3.8, 4.3, 4.8, 5.3, 5.8, 6.3, 6.8, 7.3], "epsilon_2": [0.0, 0.0, 0.015, 0.113, 0.335, 0.701, 0.933, 1.553, 2.5]}, "notes_on_the_results": {"remarks": ["HSE06's highest filled and lowest empty levels at Γ, which may be a defect's, lie 4.11, 4.66, 4.55, 4.25 eV apart in the cells. It puts the six levels on each side of the gap 1.27 eV further apart, on average, than r²SCAN does.", "Tauc's line is fitted to the cells' mean r²SCAN spectrum of independent electrons, raised by that much, where α is 30,000 to 200,000 cm⁻¹. α first reaches 10,000 cm⁻¹ at 4.75 eV and 100,000 cm⁻¹ at 6.10 eV.", "The cells' own indices are 2.001, 1.960, 2.000, 1.997, and those cells' mean density is 7.145 g/cm³."]}, "run_times": ["melt and quench on the learned potential PET-MAD-S 1.6 (with VASP's single points, to correct its pressure), 6 runs (96 to 104 atoms): 3,521 to 10,667 s each on 4 vCPUs (AMD EPYC, Intel Xeon).", "r²SCAN+rVV10 relaxation in VASP, 6 runs (96 to 104 atoms): 242 to 838 s each on 16 vCPUs (AMD EPYC, Intel Xeon).", "r²SCAN response to a field in VASP, 4 runs (96 to 104 atoms): 726 to 2,524 s each on 16 vCPUs (AMD EPYC, Intel Xeon).", "r²SCAN+rVV10 force constants in VASP, 4 runs (96 to 104 atoms): 687 to 1,705 s each on 16 vCPUs (AMD EPYC).", "r²SCAN+rVV10 elastic constants in VASP, 6 runs (96 to 104 atoms): 834 to 2,038 s each on 16 vCPUs (AMD EPYC, Intel Xeon).", "HSE06 levels in VASP, 4 runs (96 to 104 atoms): 218 to 270 s each on 16 vCPUs (AMD EPYC).", "r²SCAN optical spectrum in VASP, 4 runs (96 to 104 atoms): 570 to 811 s each on 16 vCPUs (AMD EPYC, Intel Xeon)."]}